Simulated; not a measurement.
{"formula": "Hf2MoZn", "space_group": "P4/mmm", "property": "optical response and colour of a metal", "method": {"name": "r²SCAN", "program": "dft", "known_error": "In our tests on 21 metals, its reflectance near 633 nm missed the measured one by 4 percentage points in the median, but by 19 to 28 in copper, TiN and AuAl₂, and in an earlier test by 38 in VN."}, "notes": ["The spectrum is that of independent particles, without local fields or spin–orbit coupling. The free electrons' damping isn't calculated, but taken as 0.1 eV. The transitions between bands are smeared by 0.1 eV, and their lifetimes, which would smooth peaks and dips, are left out.", "A reflectance is a flat surface's at normal incidence, and the colour is that of its mirror reflection in daylight. They and ε are means over polarisations. The film is free-standing and has that mean ε, and the sunlight is AM1.5G. The sphere is far smaller than the wavelength, and a value for a range is a mean over photon energy. The dip is the lowest clear local minimum from 390 to 750 nm, and its place is only rough.", "The lowest plasmon is taken as the first energy at which ε₁ rises through zero with an ε₂ under 2, or under 5 if that zero is sharp. The strongest peak of energy loss can lie far higher. Over 8 eV ε₁ often grazes zero, so the plasmon can be many eV wide, and another zero could have counted. Its energy hasn't been tested against measurement."], "caution": "The crystal's structure or ground state is in some doubt; see the notes after the results.", "values": {"unscreened_plasma_energy_of_free_electrons_eV": 4.81, "least_unscreened_plasma_energy_over_polarisations_eV": 4.18, "polarisation_of_plasmon_and_onset": "along c", "lowest_plasmon_eV": 17.56, "interband_onset_eV": null, "reflectance_percent": {"450 nm": 52, "550 nm": 48, "633 nm": 50, "650 nm": 51}, "permittivity_at_633_nm": {"ε1": 4.1, "ε2": 18}, "dip_in_reflectance": {"wavelength_nm": 580, "reflectance_percent": 47}, "interband_ε2": {"0.5 eV": 72, "0.75 eV": 39, "1 eV": 23, "1.25 eV": 21, "1.5 eV": 19, "2 eV": 17, "3 eV": 23, "5 eV": 7.7}, "colour_CIELAB": {"L*": 75, "a*": 1, "b*": -4, "C*": 4}, "sunlight_absorbed_by_an_opaque_piece_percent": 43, "daylight_through_a_10_nm_film_percent": 23, "width_of_hyperbolic_range_eV": 0.0, "absorption_of_a_small_sphere_in_water_um2_per_um3": {"400 to 700 nm": 11, "700 to 1350 nm": 6.1}, "mean_interband_ε2_from_800_to_2500_nm": 31}, "structure": {"cell": {"a": 4.568, "c": 3.439}, "sites": [["Hf", "2e", 0, 0.5, 0.5], ["Mo", "1a", 0, 0, 0], ["Zn", "1c", 0.5, 0.5, 0]], "relaxed_in": "r²SCAN", "starting_structure": "a calculated one from the Alexandria database"}, "ground_state": {"method": "r²SCAN", "program": "dft", "energy_above_hull_meV_per_atom": 55, "magnetic_order": "none"}, "notes_on_the_results": {"notes": ["The free electrons' plasma energy is 4.81 eV (4.2 across c and 5.9 along c). The plasmon is given for light polarised along c, where the crystal conducts best. That polarisation's ε₁ first rises through zero at 1.56 eV, but with an ε₂ of 20 that is too damped to count as a plasmon. The lowest zero that is sharp, or has little loss, is the plasmon at 17.56 eV.", "Up to 8 eV, the mean ε₂ of the transitions between bands has a local peak of 23 at 3.0 eV. For light polarised along c, the ε₂ of the transitions between bands is already over 1 at 0.3 eV, the lowest energy that is looked at, so no onset is given. A clear window, in which it stays under 1 just above the plasmon, is looked for only where the plasmon lies under 5 eV.", "At 633 nm, by axis, ε is 7.1 + 19i across c and −2.0 + 17i along c. Depending on the polarisation, it reflects 48% across c and 53% along c, a contrast of 5 points.", "The absorption of a small sphere of it in water has no strong, clear peak between 0.5 and 5 eV, but rises to 74 μm² per μm³ by 5 eV. The sphere's plasmon needs ε₁ near −3.5 and a small ε₂.", "From 6.27 eV to 6.98 eV, ε₁ is negative for one polarisation and positive for another, and that is the widest of several such stretches. But to count as hyperbolic it has to be larger in size than ε₂ in both, and no such range is 0.05 eV wide. Within that stretch it comes nearest at 6.60 eV, where ε is −2.3 + 5.3i across c and 1.1 + 6.2i along c.", "The remaining notes are on the crystal's structure and ground state.", "Another structure of this formula, one from OQMD in space group P4/mmm too but with its atoms arranged differently, lies 49 meV per atom below the crystal."]}, "run_times": {"this_property": ["r²SCAN single point with independent-particle optics (4 atoms, 784 k-points, 392-point k-mesh for the optics, 77 bands, k·p interpolation between the k-points): 57 s on 4 vCPUs (Intel Xeon)."]}}